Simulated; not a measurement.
{"formula": "CsCo2PdBr8", "space_group": "R-3", "property": "relaxed structure and formation energy", "method": {"name": "r²SCAN+U+rVV10 (U = 2.3 eV on Co)", "program": "dft", "known_error": "On oxides and halides with a U in our tests, it missed measured formation enthalpies by 0.03 eV per atom and volumes by 2% on average. Its competing phases and elements may have used any of our builds. Put on one zero, their energies agreed within 0.13 meV per atom in nine of ten, but about one magnetic run in fifty ended in another state."}, "notes": ["A learned potential took the relaxation's first steps, and DFT finished it. No distortion of lower symmetry was looked for, except any that an order of spins or orbitals brings, so the crystal may be unstable against one.", "The hull is built from a list of measured and predicted phases of these elements, in the same method. Most of those were relaxed by a learned potential and then loosely by DFT, which in a few left the potential's cell as it was.", "The energies of the metals with a U, and of O₂, F₂ and Cl₂, each have a shift that is fitted to measured formation enthalpies.", "A label such as Br1 counts that element's sites, in the structure's order.", "Our list of phases has no other structure of this formula, so none was compared.", "r²SCAN+U+rVV10 can choose the wrong magnetic order, or give one to a crystal that really has none."], "caution": "Some of these results are doubtful; see the notes after them.", "structure": {"cell": {"a": 6.537, "c": 28.587}, "sites": [["Cs", "3a", 0, 0, 0], ["Co", "6c", 0, 0, 0.2418], ["Pd", "3b", 0, 0, 0.5], ["Br", "6c", 0, 0, 0.3239], ["Br", "18f", -0.0234, 0.307, 0.4476]], "relaxed_in": "r²SCAN+U+rVV10 (U = 2.3 eV on Co)", "before_relaxation": {"source": "a calculated one from the Alexandria database", "space_group": "R-3", "cell": {"a": 6.671, "c": 30.726}, "sites": [["Cs", "3a", 0, 0, 0], ["Co", "6c", 0, 0, 0.2395], ["Pd", "3b", 0, 0, 0.5], ["Br", "6c", 0, 0, 0.3153], ["Br", "18f", 0.0047, 0.3201, 0.4495]]}}, "values": {"formation_energy_eV_per_atom": -0.753, "energy_above_hull_meV_per_atom": 84, "band_gap_eV": 0.29, "gap_is_direct": false, "least_direct_gap_eV": 0.43, "density_g_per_cm3": 4.69, "volume_Å3_per_atom": 29.39, "magnetic_order": "ferrimagnetic", "kind_of_order_is_decided_in_this_method": true, "net_moment_μB_per_formula_unit": 5.0, "dimensions_of_bonding": 3, "is_polar": false, "nearest_neighbours_Å": {"Co–Br": 2.35, "Pd–Br": 2.57, "Cs–Br": 3.78}, "neighbours": {"Cs": "12 Br (6 at 3.78 and 6 at 3.89 Å) [CsBr₁₂ cuboctahedron]", "Co": "4 Br (1 at 2.35 and 3 at 2.43 Å) [CoBr₄ tetrahedron, angles 106 to 113°]", "Pd": "6 Br at 2.57 Å [PdBr₆ octahedron]", "Br1": "1 Co at 2.35 Å and 3 Cs at 3.78 Å", "Br2": "1 Co at 2.43 Å, 1 Pd at 2.57 Å (Co–Br–Pd 121°) and 1 Cs at 3.89 Å"}, "lowest_mixture_of_other_formulas": [{"formula": "CoBr2", "space_group": "P-3m1", "share_of_atoms": 0.5, "formation_energy_eV_per_atom": -0.679, "structure_is_from": "the Materials Project"}, {"formula": "Cs2PdBr6", "space_group": "Fm-3m", "share_of_atoms": 0.375, "formation_energy_eV_per_atom": -1.194, "structure_is_from": "the Materials Project"}, {"formula": "PdBr2", "space_group": "P2_1/c", "share_of_atoms": 0.125, "formation_energy_eV_per_atom": -0.4, "structure_is_by_analogy": true}], "energy_above_that_mixture_meV_per_atom": 84}, "notes_on_the_results": {"notes": ["Through its 4 Br, Co shares corners with 3 Pd. Through its 6 Br, Pd shares corners with 6 Co. That count leaves out Cs.", "The formation energy is relative to bcc Cs, Co's fitted energy, fcc Pd (ferromagnetic in r²SCAN+rVV10, unlike the real metal; the moments lower that metal by about 10 meV per Pd atom) and solid Br₂.", "A distortion to a lower symmetry strains the crystal by up to 3.0% and shifts atoms by up to 0.07 Å, which is averaged out in the structure that is given. Before that averaging, Pd has 6 Br (4 at 2.50 and 2 at 2.71 Å); Co has 4 Br (1 at 2.35, 1 at 2.40 and 2 at 2.44 Å).", "Occupations of the d shells' natural orbitals, out of 1 for each spin, with U = 2.3 eV on Co: Co, majority 1.00 × 2, 0.99 × 3 and minority 0.99, 0.98, 0.16, 0.12, 0.11.", "The electrons with a U may settle in several states, and this is the lowest that a search found in this cell.", "The band gap is indirect, from the zone-boundary point k = (0, 0, 1.5) to a point near k = (0.44, −0.32, 1.23). Both edges of the gap belong to the minority spin. The least direct gap within one spin lies at a point near k = (0.33, −0.19, 1.1). Here k is in the reciprocal axes of the conventional cell.", "The crystal has moments on Pd, which has no U, and in our tests on such compounds so narrow a gap in r²SCAN+U+rVV10 was typically a seventh of HSE06's."]}, "run_times": {"relaxation_and_ground_state": ["The learned potential PET-OMat, first guess at the structure, which DFT may not use (12 atoms): 10 s on 4 vCPUs (AMD EPYC).", "r²SCAN+U+rVV10 single point, 11 runs (12 atoms): from 20 s to 37 s (both of those: 49 k-points, spin-polarised, light settings) on 4 vCPUs (Intel Xeon), summing to 4.8 min.", "r²SCAN+U+rVV10 single point, 65 runs (spin-polarised): from 6 s (12 atoms, 64 k-points, light settings) to 2.5 min (24 atoms, 128 k-points) on 16 vCPUs, summing to 35 min.", "r²SCAN+U+rVV10 search for the lowest filling of the orbitals, 2 runs (12 atoms, spin-polarised, light settings): 2.3 min (12 k-points) and 3.8 min (16 k-points) on 4 vCPUs (Intel Xeon).", "r²SCAN+U+rVV10 search for the lowest filling of the orbitals (24 atoms, 6 k-points, spin-polarised, light settings): 71 s on 16 vCPUs (Intel Xeon).", "r²SCAN+U+rVV10 relaxation, 12 runs (spin-polarised): from 14 s (12 atoms, 108 k-points, 2 steps) to 3.5 min (24 atoms, 128 k-points, 5 steps) on 16 vCPUs (Intel Xeon), summing to 19 min.", "r²SCAN+U+rVV10 single point, 2 runs (12 atoms): 38 s (49 k-points, light settings) and 2.2 min (32 k-points, spin-polarised) on 4 vCPUs (Intel Xeon).", "r²SCAN+U+rVV10 single point with band energies, 3 runs (12 atoms, 120 k-points, spin-polarised): from 21 s (bands at 52 k-points) to 58 s (bands at 232 k-points) on 16 vCPUs, summing to 2.0 min.", "Together these used 16 vCPU-hours."]}}